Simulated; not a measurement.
{"material": "amorphous Si₄₆Te₅₄", "nominal_atomic_percent": {"Si": 46.0, "Te": 54.0}, "how_its_cells_were_made": "A learned potential (a NEP) cooled 6 melts of about 100 atoms (starting temperature 1200 K) at 0.7 K/ps, under 0.3 GPa, and another, PET-MAD, annealed them. VASP, in r²SCAN+rVV10 without spin, then relaxed each glass's atoms and volume at 0 K. The melts were cooled under a load, which was chosen to bring six trial glasses near their measured densities. So fast a quench leaves more disorder than a real glass has, and the composition may really crystallise or unmix.", "cells": 6, "density": {"method": "The volume that VASP's r²SCAN+rVV10 gave after the learned potential's quench.", "known_error": "It was about 4% under the measured density in 32 chalcogenide glasses and films.", "g_per_cm3": 4.18}, "thermal_conductivity": {"method": "Calculated by the harmonic theory of Allen and Feldman, in r²SCAN+rVV10 without spin, by our plane-wave PAW DFT code. That relaxed each cell's atoms again at its volume, to 0.003 eV/Å, and found its force constants by perturbation theory, at 300 eV and Γ. They were interpolated to 4×4×4 wavevectors, with the long-ranged forces of the Born charges. Those forces are left out in cells 2 and 4, where the filled and empty levels at that k-point, which may be a defect's, lie within 0.5 eV, and the levels there are smeared by 0.05 eV. A mode's diffusivity sums its couplings to the others by the heat flux, and we gave that sum's delta function a Gaussian's standard deviation of 0.41 to 0.44 meV, which is four spacings of the lower half of the modes. The modes have Bose–Einstein statistics, and the structure is frozen at every temperature. Anharmonicity, the long free paths of sound waves, any electrons' heat and a film's interfaces are left out.", "known_error": "It usually reads low, and it failed its check on changes. For about 35 chalcogenide glasses and films at room temperature, it gave a median of about 0.75 of the measured value, and 0.6 to 1.15 for eight in ten. Most bulk selenides read about 0.7, as did Ge₂Sb₂Te₅, the best-measured film, while one laboratory's films and two Te-rich glasses mostly read high. It followed the changes among bulk Ge–Ga–Se glasses, but among like tellurides it did worse than assuming none. Other temperatures are unchecked, and many such glasses soften or crystallise below 600 K.", "numerical_tests": "In tests on about ten chalcogenide cells, another k-point moved the value at 300 K by up to 4%, and the recommended 500 eV by about 1% at most. Leaving out the Born charges' forces lowered it by 2 to 6%. VASP's force constants, with our own sum, gave 7% more in one cell. Twice the atoms moved GeSe₂'s by −1 ± 3%.", "at_300_k_w_per_m_k": 0.139, "its_standard_error_over_the_cells": 0.004, "by_cell_at_300_k_w_per_m_k": {"1": 0.141, "2": 0.146, "3": 0.149, "4": 0.144, "5": 0.135, "6": 0.122}, "thermal_diffusivity_at_300_k_mm2_per_s": 0.121, "by_temperature_w_per_m_k": {"100 K": 0.12, "150 K": 0.129, "200 K": 0.135, "250 K": 0.138, "300 K": 0.139, "400 K": 0.141, "500 K": 0.142, "600 K": 0.143}}, "minimum_thermal_conductivity": {"method": "Cahill and Pohl's formula, for comparison, with the speeds of sound from Voigt's averages of VASP's r²SCAN+rVV10 elastic constants. For those a learned potential proposed how the ions follow a strain.", "known_error": "It reads high. For about 35 chalcogenides, the value at 300 K was a median 1.3 times the measured one, and 1.1 to 2.1 for eight in ten. Such cells' Young's moduli average about 14% under the measured ones, so the speeds are probably a little low.", "longitudinal_and_transverse_speeds_km_per_s": [2.8, 1.58], "at_300_k_w_per_m_k": 0.32, "at_high_temperature_w_per_m_k": 0.33}, "thermodynamics": {"method": "Our harmonic sums over the same r²SCAN+rVV10 modes of our DFT code, at constant volume.", "known_error": "They weren't checked against measurements. They leave out anharmonicity, expansion, the glass transition and the configurational entropy.", "heat_capacity_j_per_g_k": {"100 K": 0.18, "150 K": 0.222, "200 K": 0.248, "250 K": 0.264, "300 K": 0.275, "400 K": 0.287, "500 K": 0.293, "600 K": 0.296}, "vibrational_entropy_at_300_k_j_per_k_and_mole_of_atoms": 36.8, "zero_point_energy_mev_per_atom": 36.3}, "vibrations": {"method": "Our sums over the same harmonic r²SCAN+rVV10 modes and Allen–Feldman diffusivities of our DFT code, with the cells pooled. A participation ratio is 1 where all atoms share a mode's energy equally.", "known_error": "They weren't checked against measurements. In four cells of various glasses, VASP's wavenumbers agreed within about 5 cm⁻¹ (root mean square). So small a cell describes the lowest band poorly, and overstates a localised mode's participation ratio.", "columns": ["per cent of the modes", "their mean diffusivity in mm²/s", "per cent of the conductivity at 300 K", "their mean participation ratio at Γ", "per cent of the infrared intensity at Γ, by the Born charges of cells 1, 3, 5 and 6"], "by_wavenumber_per_cm": {"0 to 50": [14.9, 0.301, 40.9, 0.26, 1.1], "50 to 100": [26.6, 0.159, 38.4, 0.32, 3.8], "100 to 150": [12.1, 0.064, 6.9, 0.22, 3.1], "150 to 200": [5.3, 0.045, 2.1, 0.16, 5.5], "200 to 250": [4.3, 0.051, 1.8, 0.16, 10.2], "250 to 300": [5.6, 0.035, 1.5, 0.13, 17.1], "300 to 350": [10.1, 0.057, 4.3, 0.13, 35.8], "350 to 400": [9.6, 0.047, 3.2, 0.12, 14.7], "400 to 450": [5.3, 0.014, 0.5, 0.08, 4.2], "450 to 500": [5.0, 0.011, 0.3, 0.07, 3.7], "500 to 550": [1.3, 0.002, 0.0, 0.04, 0.8]}}, "dielectric_response": {"method": "Perturbation theory in r²SCAN+rVV10 by our DFT code, on one shifted k-point, with the ions' part from the harmonic modes at Γ. One soft mode can dominate that part in a cell, so these are medians over cells 1, 3, 5 and 6.", "known_error": "These weren't checked against measurements, and defect levels in a quenched cell's gap can inflate them. In 99 chalcogenide cells the electronic constant was a median 6% above that of a method in VASP, and the static one 9%. In cells 3, 5 and 6, the program warned that the k-points may be too few for this response.", "electronic_dielectric_constant": 9.11, "static_dielectric_constant": 11.2, "mean_born_charges_e": {"Si": 1.15, "Te": -0.98}}, "run_times": ["r²SCAN+rVV10 relaxation, perturbation theory with a field and Allen–Feldman sums in our DFT code, 4 runs (100 atoms): 750 to 892 s each on 16 vCPUs (AMD EPYC).", "r²SCAN+rVV10 relaxation, perturbation theory and Allen–Feldman sums in our DFT code, 2 runs (100 atoms): 655 to 708 s each on 16 vCPUs (AMD EPYC)."]}